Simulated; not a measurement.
{"formula": "CsYInSe3", "space_group": "P2_1/m", "property": "plasma frequency and Fermi velocity", "method": {"name": "r²SCAN+rVV10", "program": "The DFT code and BoltzTraP2 26.3.1", "known_error": "In our tests on 28 metals, its plasma frequencies missed the measured ones by 13% in the median and were mostly too high, most of all in the magnets Fe and FeSn, at 1.7 and 2.6 times the measured."}, "notes": ["BoltzTraP2 interpolated the bands from 16559 irreducible k-points. The sums over the Fermi surface are at 300 K, without spin–orbit coupling. The plasma frequency is Drude's, unscreened. All electrons are taken to have one mean free path λ, which isn't calculated. Correlations that make electrons heavier are left out."], "caution": "Some of these results are doubtful; see the notes after them.", "values": {"plasma_frequency_eV": 0.84, "rms_fermi_velocity_1e5_m_per_s": 2.35, "resistivity_times_mean_free_path_1e-16_ohm_m2": 174, "lowest_plasma_frequency_eV": 0.22, "highest_plasma_frequency_eV": 1.4, "resistivity_times_mean_free_path_along_best_axis_1e-16_ohm_m2": 65.5, "resistivity_times_mean_free_path_along_worst_axis_1e-16_ohm_m2": null}, "structure": {"cell": {"a": 9.152, "b": 4.06, "c": 11.385, "beta": 109.39}, "sites": [["Cs", "2e", 0.2347, 0.25, 0.277], ["Y", "2e", 0.6429, 0.25, 0.1452], ["In", "2e", 0.1291, 0.25, 0.579], ["Se", "2e", 0.1194, 0.25, 0.8061], ["Se", "2e", 0.5816, 0.25, 0.887], ["Se", "2e", 0.6723, 0.25, 0.4136]], "relaxed_in": "r²SCAN+rVV10", "starting_structure": "a calculated one from the Alexandria database"}, "ground_state": {"method": "r²SCAN+rVV10", "program": "dft", "energy_above_hull_meV_per_atom": 73, "magnetic_order": "none"}, "notes_on_the_results": {"notes": ["The plasma frequency is 1.40 eV along b, 0.37 at 11° from [101] and 0.22 at 2° from [10−1], with a root mean square of 0.84. On their own k-mesh, these sums have 0.16 states per eV and atom at the Fermi level.", "The resistivity times λ is 65.5 × 10⁻¹⁶ Ω m² along b, 684 at 7° from [101] and 2100 at 6° from [10−1], with a harmonic mean of 174. A product of over 999 isn't given as a value, since it is only rough, and the k-mesh's noise can make it far too low.", "Its free electrons move almost only along one direction. Such a metal often opens a gap by a Peierls distortion, which needs a larger cell or less symmetry than the relaxation allows.", "In this method it has few carriers, whose number rests on a slight overlap of the bands, so these figures are only rough.", "The remaining notes are on the crystal's structure and ground state.", "The ground state's bands, in r²SCAN+rVV10, touch or overlap only slightly, and that functional can close a real gap."]}, "run_times": {"this_property": ["r²SCAN+rVV10 single point with band energies, 26 runs (12 atoms, 120 k-points): from 19 s (bands at 155 k-points) to 2.6 min (bands at 1,840 k-points) on 16 vCPUs, summing to 35 min.", "BoltzTraP2, band interpolation and Boltzmann transport, 5 runs (12 atoms, 3 bands): from 2 s (59 irreducible k-points) to 43 s (2,739 irreducible k-points) on 4 vCPUs (AMD EPYC), summing to 58 s.", "BoltzTraP2, band interpolation and Boltzmann transport, 2 runs (12 atoms, 3 bands): 3.2 min (7,958 irreducible k-points) and 18 min (16,559 irreducible k-points) on 32 vCPUs.", "Together these used 21 vCPU-hours."]}}